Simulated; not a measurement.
{"formula": "NbRuRhZn", "space_group": "F-43m", "property": "Bader charges", "method": {"name": "r²SCAN, with Bader's analysis of the density", "program": "our DFT code", "known_error": "In our tests on over 100 crystals, our DFT code's and VASP's mean charges of an element differed by 0.01 e in the median, and by about 0.3 e at most, in perchlorates, where our DFT code's match a calculation with all the electrons."}, "notes": ["A Bader charge is not an oxidation state: in a salt it's usually smaller, and in an alloy it also counts how the atoms share the space.", "Our own script averages the atoms' charges, and gives any maximum of the density on a bond between two like atoms of a non-metal or metalloid to those atoms.", "Electrons between the atoms, as in an electride, count as an atom's unless the density has a maximum there."], "structure": {"cell": {"a": 6.147}, "sites": [["Nb", "4a", 0, 0, 0], ["Ru", "4c", 0.25, 0.25, 0.25], ["Rh", "4d", 0.75, 0.75, 0.75], ["Zn", "4b", 0.5, 0.5, 0.5]], "relaxed_in": "r²SCAN", "starting_structure": "a calculated one from the Alexandria database"}, "values": {"mean_charges_e": {"Nb": 1.39, "Ru": -0.76, "Rh": -0.89, "Zn": 0.26}, "mean_basin_volumes_Å3": {"Nb": 12.4, "Ru": 17.2, "Rh": 17.2, "Zn": 11.2}}, "ground_state": {"method": "r²SCAN", "program": "our DFT code", "energy_above_hull_meV_per_atom": 0, "magnetic_order": "none"}, "run_times": {"this_property": ["Our DFT code, r²SCAN single point with Bader charges (4 atoms, 15×15×15 k-mesh): 16 s on 4 vCPUs (AMD EPYC)."]}}